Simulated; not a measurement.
{"formula": "Ag2RuBr4F2", "space_group": "C2/m", "property": "effective masses", "method": {"name": "r²SCAN+rVV10 without spin–orbit coupling or phonons, as the bare bands' conductivity masses, averaged over each edge's carriers at 300 K", "program": "The DFT code and BoltzTraP2 26.3.1"}, "notes": ["The layers lie in the ab plane.", "A carrier's mass is the harmonic mean over directions.", "The distance to the next band is the least at one k-point, among the states within 0.1 eV of the edge.", "The moments are held in their order, which a real crystal may have lost at 300 K. Another order, even of nearly the same energy, can halve or double a heavy mass.", "The remaining notes are on the crystal's structure and ground state.", "Without a U, the gap in r²SCAN+rVV10 of a compound with moments on an open d shell can be several times too narrow.", "r²SCAN+rVV10 can choose the wrong magnetic order, or give one to a crystal that really has none."], "caution": "Some of these results are doubtful; see the notes after them.", "values": {"electron_mass_mₑ": 4.4, "electron_masses_by_direction_mₑ": {"at 22° from [10−1]": 3.5, "along b": 3.5, "at 10° from [101]": 9.8}, "electron_mass_within_layers_mₑ": 4.3, "electron_density_of_states_mass_mₑ": 3.6, "effective_density_of_conduction_states_at_300_K_per_cm3": 1.7e+20, "distance_to_the_next_conduction_band_of_its_spin_eV": 0.05, "hole_mass_mₑ": 3.3, "hole_masses_by_direction_mₑ": {"along b": 1.4, "at 13° from the normal to the bc plane": 5.8, "at 13° from c": 29}, "hole_mass_within_layers_mₑ": 2.3, "hole_density_of_states_mass_mₑ": 6.0, "effective_density_of_valence_states_at_300_K_per_cm3": 3.7e+20, "distance_to_the_next_valence_band_of_its_spin_eV": 0.18}, "structure": {"cell": {"a": 9.799, "b": 7.372, "c": 5.397, "beta": 92.33}, "sites": [["Ag", "4i", 0.3629, 0, 1.129], ["Ru", "2a", 0, 0, 0], ["Br", "8j", 0.1239, 0.238, 0.2468], ["F", "4i", 0.1375, 0, 0.768]], "relaxed_in": "r²SCAN+rVV10", "starting_structure": "a calculated one from the Alexandria database"}, "ground_state": {"method": "r²SCAN+rVV10", "program": "dft", "energy_above_hull_meV_per_atom": 71, "magnetic_order": "antiferromagnetic"}, "notes_on_the_results": {"notes": ["HSE06 puts a band edge in another valley, so the masses may differ from these.", "The gap of these bands, 0.96 eV, is well under HSE06's, 2.07, so their edges may be other states than the real ones, or have other shapes.", "The magnetic cell is twice as large as the crystal's primitive cell. That folds the bands, so the next band can be the same one, brought from another wavevector.", "The remaining notes are on the crystal's structure and ground state.", "The crystal's relaxation moved far from the starting structure.", "The ground state leaves out spin–orbit coupling, which is strong on Ru, and can change or remove the moments, and with them the order and any gap."], "on_the_method": {"known_error": "We have no test on magnets or on bands as narrow as its electrons' and holes', whose masses depend strongly on the functional, and whose real carriers often hop as small polarons."}}, "run_times": {"this_property": ["r²SCAN+rVV10 single point with band energies, 5 runs (18 atoms, 96 k-points, spin-polarised): from 28 s (bands at 46 k-points) to 1.9 min (bands at 320 k-points) on 16 vCPUs (Intel Xeon), summing to 5.5 min.", "BoltzTraP2, band interpolation and Boltzmann transport (18 atoms, 12 bands, 471 irreducible k-points): 6 s on 4 vCPUs (AMD EPYC).", "Together these used 89 vCPU-minutes."]}}